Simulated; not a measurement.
{"formula": "CoZrBr6", "space_group": "C2/c", "property": "refractive index and optical absorption", "method": {"name": "r²SCAN+U+rVV10 by independent particles, moved to HSE06's gap, without excitons, local fields, phonons or spin–orbit coupling", "program": "dft", "known_error": "We have no test on magnets, and in our tests on 54 other crystals with direct gaps over 1.2 eV, it missed the refractive index measured below the gap by 3% on average."}, "notes": ["In a magnet one shift for all transitions is crude, and those within an ion's own shell, which colour many such crystals, are missing. Local fields would lower the index and the absorption most for light polarised perpendicular to its layers. In our tests on four layered semiconductors, that index less the one within the layers was 0.2 to 0.6 too high, so a large birefringence may be half the real one, and a small one many times too small or of the wrong sign.", "The onsets share the error of HSE06's gap. In our tests on 44 magnetic insulators of 3d metals, HSE06 missed the measured gap, mostly an edge of absorption, by 0.7 eV on average, and was usually too wide.", "Coordinates of k are in the reciprocal axes of the conventional cell.", "The remaining notes are on the crystal's structure and ground state.", "The crystal's structure is within 0.1 Å of space group P-31c.", "In our tests on five chlorides and bromides, the gap in r²SCAN with a U was up to 1.5 eV too narrow.", "r²SCAN+U+rVV10 can choose the wrong magnetic order, or give one to a crystal that really has none.", "With a U, an order of the d orbitals can distort a crystal far more than it really does."], "structure": {"cell": {"a": 6.543, "b": 11.38, "c": 12.472, "beta": 90.32}, "sites": [["Co", "4e", 0, 0.0014, 0.25], ["Zr", "4e", 0, 0.3335, 0.25], ["Br", "8f", 0.1494, 0.1659, 0.3725], ["Br", "8f", 0.1716, 0.1582, 0.8705], ["Br", "8f", 0.1775, 0.4938, 0.3713]], "relaxed_in": "r²SCAN+U+rVV10 (U = 2.3 eV on Co)", "starting_structure": "a calculated one, made by putting other elements into a structure from the Materials Project or the Crystallography Open Database and relaxing it with the learned potential PET-OMat"}, "values": {"refractive_index_at_long_wavelengths": 2.09, "electronic_permittivity": 4.36, "refractive_index_at_589_nm": 2.18, "refractive_index_at_589_nm_by_polarisation": {"along c": 2.14, "along b": 2.2, "along a": 2.21}, "birefringence_at_long_wavelengths": 0.053, "birefringence_at_589_nm": 0.068, "abbe_number": 14, "onset_of_direct_absorption_at_1_per_μm_eV": 3.59, "onset_above_band_gap_eV": 0.09, "onset_of_direct_absorption_at_10_per_μm_eV": 3.79, "direct_absorption_at_589_nm_per_μm": 0, "efficiency_of_an_ideal_solar_cell_0.5_μm_thick_by_direct_absorption_percent": 0.9}, "ground_state": {"method": "r²SCAN+U+rVV10", "program": "dft", "energy_above_hull_meV_per_atom": 3, "magnetic_order": "antiferromagnetic"}, "notes_on_the_results": {"notes": ["Every transition is moved up by 0.80 eV, which makes the least direct gap 3.53 eV, as in HSE06. The band gap in HSE06 is 3.50 eV, and without phonons nothing is absorbed between the two.", "The transition across r²SCAN+U+rVV10's least direct gap, at a point near k = (0.28, 1, −0.42), is forbidden or nearly so: its Kane energy 2|p|²/m is under 0.01 eV. The first transition at that point whose mean Kane energy is 1 eV or more lies 1.01 eV higher.", "Some polarisation reaches 1 per μm at 3.57 eV, and at 3.67 eV all of them do, a spread of 0.10 eV. The first polarisation lies at 35° from a and the last along b, 90° apart.", "Up to 11 eV, the mean ε₂, smoothed by 0.1 eV, has peaks of 5.7 at 4.5 eV, 5.2 at 6.6 eV and 4.4 at 9.0 eV.", "The remaining notes are on the crystal's structure and ground state.", "The crystal's relaxation began in space group P-31c with 16 atoms in the primitive cell, and didn't keep that symmetry."]}, "run_times": {"this_property": ["HSE06 single point with band energies (16 atoms, 24 k-points, bands at 6 k-points, spin-polarised): 97 s on 16 vCPUs (Intel Xeon).", "r²SCAN+U+rVV10 single point with independent-particle optics (16 atoms, 108 k-points, 173 bands, k·p interpolation between the k-points, spin-polarised): 2.7 min on 16 vCPUs (Intel Xeon).", "r²SCAN+U+rVV10 single point with independent-particle optics (16 atoms, 108 k-points, 1 k-point for the optics, 55 empty bands, spin-polarised): 1.7 min on 16 vCPUs (Intel Xeon).", "Together these used 97 vCPU-minutes."]}}